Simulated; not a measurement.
{"formula": "Hf3O3N2", "space_group": "Cmcm", "property": "point defect", "of": {"defect": "Nb on Hf's site", "site": ["Hf", "8f", 0, 0.1438, 0.5571]}, "method": {"name": "r²SCAN supercell at one k-point, searched from several starting structures in PBEsol, relaxed in VASP, given its energies by single points in our DFT code, corrected for its size, and set against HSE06's band edges", "program": "VASP 6.6.1 for the supercells' structures, with our DFT code for their energies, our DFT code for the band edges and the permittivity, and pydefect 0.10.1 for the correction", "known_error": "Twenty donors' levels were 0.15 eV from measured ones on average, but the seven deeper than 0.1 eV were 0.4 off and the worst 1.4; formation energies were 0.5 eV off for Schottky and Frenkel pairs, nearly all in halides, and a like calculation of neutral oxygen vacancies was 0.8 eV off. All those tests but the oxygen vacancies' had VASP's energies for the supercells, and not our DFT code's. The cells weren't relaxed again in our DFT code, which would usually change the energies only slightly. A capture's relaxation and emission peak are more sensitive to that."}, "notes": ["Where Nb has a partly filled d or f shell, its levels are less sure, since r²SCAN misplaces such a shell.", "Each charge's spin was chosen at a k-point that splits degenerate levels, and in PBEsol unless another came close there, so a higher one may be the true one. Only the nearest neighbours are listed, so longer bonds may be left out. HSE06 often makes so wide a gap too narrow, by a few tenths of an eV or, in the widest, by over 2 eV, so levels may lie further from one edge or both than is given, and one just inside the true gap may be missed. The edges' error also passes into the formation energies of charged states, and of those with a shallow or localised carrier.", "The remaining notes are on the crystal's structure and ground state.", "The gap in r²SCAN is typically 20 to 30% too narrow, by our tests."], "caution": "The crystal's structure or ground state is in some doubt; see the notes after the results.", "values": {"host_band_gap_eV": 4.58, "stable_charges": [1, 0, -1, -3], "further_charges_may_be_stable": true, "transition_levels": [{"charges": "+1/0", "above_valence_band_eV": 3.19, "below_conduction_band_eV": 1.38}, {"charges": "0/-1", "above_valence_band_eV": 3.57, "below_conduction_band_eV": 1.01}, {"charges": "-1/-3", "above_valence_band_eV": 4.14, "below_conduction_band_eV": 0.43}], "formation_energy_with_fermi_level_at_valence_band_top_eV": {"+1": -1.55, "0": 1.65, "-1": 5.21, "-2": 9.38, "-3": 13.51}, "formation_energy_with_fermi_level_in_mid_gap_eV": 0.74, "growth_for_these_energies": {"favours_the_defect": "most", "chemical_potentials_from_elements_at_0_K_eV": {"Nb": -1.63, "Hf": -3.06}, "in_equilibrium_with": ["the phases into which the crystal would decompose, in its place", "N₂ gas at 1000 K and 1 bar", "solid HfO₂ from the Materials Project", "solid Hf₂ON₂ from the Materials Project", "solid NbN from the Materials Project"]}, "unpaired_electrons": {"+1": 0, "0": 1, "-1": 2, "-3": 0}, "capture_of_a_carrier": {"charge_before": 0, "captures": "hole", "zero_phonon_line_eV": 3.19, "relaxation_energy_eV": 0.79, "mean_phonon_energy_meV": 76, "huang_rhys_factor": 10.4, "classical_barrier_to_nonradiative_capture_eV": 1.81, "emission_peak_if_radiative_eV": 2.4, "emission_width_at_300_K_eV": 0.61}}, "structure": {"cell": {"a": 4.031, "b": 10.51, "c": 10.535}, "sites": [["Hf", "4c", 0, 0.1918, 0.25], ["Hf", "8f", 0, 0.1438, 0.5571], ["O", "4c", 0, 0.7519, 0.25], ["O", "8f", 0, 0.0436, 0.116], ["N", "8f", 0, 0.3008, 0.0789]], "relaxed_in": "r²SCAN", "starting_structure": "a calculated one from the Materials Project"}, "ground_state": {"method": "r²SCAN", "program": "our DFT code", "energy_above_hull_meV_per_atom": 25, "magnetic_order": "none"}, "notes_on_the_results": {"notes": ["Charges from +1 to −3 were calculated, in a supercell of 80 atoms whose images lie 10.5 Å apart. There, at one mean-value k-point, away from Γ, VASP relaxed 23 defect structures with PBEsol, and then, with r²SCAN, the best at each charge that the defect held. A relaxation stops, often at its first step in the second functional, once it is predicted to gain under 4 meV more in the first or 8 meV in the second, and that gain is counted. One that runs out of steps may have up to 50 meV left. The size correction (after Kumagai and Oba) uses a static permittivity of 12 to 22 by axis. Of two sites it is on the one that is lowest at a charge of +1, by 0.47 eV in PBEsol. Its other charges were started only there, and on another site its levels may differ.", "Aligned by the mean electrostatic potential, HSE06's valence-band top lies 0.48 eV below r²SCAN's, and its conduction-band bottom 0.32 eV above r²SCAN's, whose gap is 3.77 eV with the supercell's settings. These values leave out spin–orbit coupling, which hardly changes the ground state's gap. Unless it is said below, a deep level stays put while those edges move, so its depth changes by that edge's shift.", "The formation energies and levels are from single points in our DFT code with r²SCAN, at the same k-point, on the structures that VASP relaxed: the perfect cell's and the defect's at charges of +1, 0, −1, −2 and −3. The elements' energies are our DFT code's too, as the chemical potentials are. The structures, the spins, the orbitals that decide which states count and the relaxation that follows a capture are VASP's. So are r²SCAN's own gap and band edges above.", "The level (−1/−3) takes more than one electron at once, but there the charge −2 lies 0.02 eV higher, so near that a negative U isn't shown.", "At a charge of +1, it has 3 N at 2.03 to 2.07 Å and 3 O at 2.05 to 2.34 Å, where Hf had 3 O at 2.06 to 2.31 Å and 3 N at 2.11 to 2.19 Å. At a charge of 0, with one unpaired electron and 86% of the atoms' spin on one Nb, it has 3 N at 2.06 to 2.23 Å and 3 O at 2.10 to 2.46 Å, where Hf had 3 O at 2.06 to 2.31 Å and 3 N at 2.11 to 2.19 Å. At a charge of −1, with two unpaired electrons and 80% of the atoms' spin on one Nb, it has 3 O at 2.11 to 2.51 Å and 3 N at 2.13 to 2.31 Å, where Hf had 3 O at 2.06 to 2.31 Å and 3 N at 2.11 to 2.19 Å. At a charge of −3, it has 2 O at 2.11 to 2.33 Å and 3 N at 2.14 to 2.46 Å, where Hf had 3 O at 2.06 to 2.31 Å and 3 N at 2.11 to 2.19 Å (of which 1 O is now 2.83 Å away), and lies 0.4 Å off the site.", "These energies put the crystal 7 meV per atom above its competing phases of other formulas, which is within the functional's error, so it is taken as level with them, which narrows the chemical potentials' range or fixes them.", "At a charge of 0 the defect can capture a hole from the valence-band top, which frees 3.19 eV. The atoms then move, by 1.5 amu^½ Å in mass-weighted distance, and give 0.79 eV to phonons, so the emission peaks at 2.40 eV. Of that relaxation, 0.27 eV is the correction for the cell's size, mostly for the ions' polarisation beyond it. The motion and its forces are only those within the cell. By the forces that set off that motion, the phonons' mean energy is 76 meV, and so the Huang–Rhys factor is 10. That makes the band 0.58 eV wide at half its height in the cold, and 0.61 eV at 300 K. The two states' parabolas cross 1.8 eV up, which is the classical barrier to capture without light. Any error in HSE06's gap passes into these energies. Stiff modes rule the phonons' mean energy, so the Huang–Rhys factor is a lower bound. This isn't the light of a transition within Nb's own d or f shells, which wasn't calculated. In our tests in GaN, this method's emission peaks were 0.15 to 0.9 eV too low.", "N₂ and O₂ are taken as no richer than at 1000 K and 1 bar, and all else is at 0 K. With the Fermi level less than 1.55 eV above the valence-band top, or less than 0.08 eV below the conduction-band bottom, its energy is below zero, so it would form until it had pushed the Fermi level back.", "The remaining notes are on the crystal's structure and ground state.", "The crystal lies 25 meV per atom above another structure of this formula, one from our own calculations in space group Cmc2_1."]}, "run_times": {"this_property": ["Our DFT code, r²SCAN single point, 7 runs: from 7 s (16 atoms, 48 k-points) to 2.1 min (80 atoms, 1 k-point, spin-polarised, charged cell) on 4 vCPUs (Intel Xeon), summing to 7.9 min.", "Our DFT code, HSE06 single point with band energies (16 atoms, 24 k-points, bands at 3 k-points): 56 s on 16 vCPUs (Intel Xeon).", "Our DFT code, r²SCAN single point with band energies (16 atoms, 96 k-points, bands at 4 k-points): 12 s on 4 vCPUs (Intel Xeon 6975P-C).", "Our DFT code, r²SCAN DFPT Γ-point phonons, permittivity and Born charges with their ground state (16 atoms, 48 k-points, further k-points of its own for the field's response): 60 s on 16 vCPUs (AMD EPYC).", "pydefect, finite-size charge corrections, 26 runs: 1 to 3 s each on 4 vCPUs, summing to 48 s.", "Its runs, timed or not, include those on the perfect crystal, and any on an element, but not those behind its hull of competing phases."]}}